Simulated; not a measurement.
{"formula": "Ba2LaCr2TaO8", "space_group": "P4/mmm", "property": "electric field gradients and quadrupole couplings", "method": {"name": "r²SCAN+U (U = 1 eV on Cr)", "program": "dft", "known_error": "In our tests on 74 crystals, none a known magnet or with a U, 83 quadrupole couplings lay typically 10% from the measured ones, but small ones can be far off, and in four salts with nearly degenerate d orbitals Fe's Mössbauer splittings were mostly 1.6 to 3 times too large."}, "notes": ["The gradients are for atoms at rest. Vzz is the tensor's principal value of largest size. A coupling is the size of eQVzz/h, for the isotope's tabulated quadrupole moment Q (Stone, IAEA, INDC(NDS)-0833, 2021). A site's number counts its element's sites in the structure's order.", "Spin–orbit coupling is left out, which can move the gradients at and beside Ta. In our tests it moved some heavy elements' by next to nothing, and Bi's in Bi₂Se₃ by over half.", "The gradients are those of the magnetic state, whose order, uneven filling of the orbitals or slight distortion can give a site a gradient or an asymmetry that the structure's symmetry forbids. Where it makes a site's atoms differ, the largest is given. An NQR line leaves out the hyperfine field of that order, which would split it.", "The remaining notes are on the crystal's structure and ground state.", "In our tests on oxides, the gap in r²SCAN with a U missed measured ones by 0.5 eV on average, and was about as often too wide as too narrow.", "r²SCAN+U can choose the wrong magnetic order, or give one to a crystal that really has none."], "caution": "Some of these results are doubtful; see the notes after them.", "values": {"sites": {"Ba": {"Vzz_1e21_V_per_m2": 2.92, "asymmetry": 0.0, "isotope": "137Ba", "quadrupole_coupling_size_MHz": 16.6, "highest_NQR_line_MHz": 8.32}, "La": {"Vzz_1e21_V_per_m2": -3.73, "asymmetry": 0.0, "Vzz_axis": "along c", "isotope": "139La", "quadrupole_coupling_size_MHz": 18.6, "highest_NQR_line_MHz": 3.98}, "Cr": {"Vzz_1e21_V_per_m2": 2.01, "asymmetry": 0.0, "isotope": "53Cr", "quadrupole_coupling_size_MHz": 7.28, "highest_NQR_line_MHz": 3.64}, "Ta": {"Vzz_1e21_V_per_m2": -26.3, "asymmetry": 0.0, "isotope": "181Ta", "quadrupole_coupling_size_MHz": 2013, "highest_NQR_line_MHz": 431}, "O1": {"Vzz_1e21_V_per_m2": -2.14, "asymmetry": 0.92, "isotope": "17O", "quadrupole_coupling_size_MHz": 1.32, "highest_NQR_line_MHz": 0.355}, "O2": {"Vzz_1e21_V_per_m2": 0.25, "asymmetry": 0.0, "isotope": "17O", "quadrupole_coupling_size_MHz": 0.153, "highest_NQR_line_MHz": 0.046}, "O3": {"Vzz_1e21_V_per_m2": 4.73, "asymmetry": 0.38, "isotope": "17O", "quadrupole_coupling_size_MHz": 2.93, "highest_NQR_line_MHz": 0.855}}}, "structure": {"cell": {"a": 4.01, "c": 11.909}, "sites": [["Ba", "2g", 0, 0, 0.3072], ["La", "1a", 0, 0, 0], ["Cr", "2h", 0.5, 0.5, 0.1409], ["Ta", "1d", 0.5, 0.5, 0.5], ["O", "2e", 0, 0.5, 0.5], ["O", "2h", 0.5, 0.5, 0.3355], ["O", "4i", 0, 0.5, 0.135]], "relaxed_in": "r²SCAN+U (U = 1 eV on Cr)", "starting_structure": "a calculated one from the Open Quantum Materials Database"}, "ground_state": {"method": "r²SCAN+U", "program": "dft", "energy_above_hull_meV_per_atom": 34, "magnetic_order": "antiferromagnetic"}, "notes_on_the_results": {"notes": ["Where the asymmetry is near 1, Vzz's sign and axis say little.", "The remaining notes are on the crystal's structure and ground state.", "The lowest calculated mixture of competing phases rests on the fitted energy of Cr, with which that metal's compounds are usually off by 0.1 eV for each of its atoms, and seldom by over 0.3. Alloys and other metal-rich compounds of Cr are left out in r²SCAN+U, and one of them might lower the mixture.", "The electrons with a U may settle in several states, and this is the lowest that a search found in this cell."]}, "run_times": {"this_property": ["r²SCAN+U single point with electric field gradients (28 atoms, 100 k-points, spin-polarised): 29 s on 16 vCPUs (AMD EPYC)."]}}